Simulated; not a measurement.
{"property": "binding of a point defect to a dislocation", "host": "GaAs", "host_structure": "zinc-blende", "dislocation": "Frank partial of vacancy type", "burgers_vector": "1/3⟨111⟩, 3.27 Å long", "line": "⟨110⟩", "fault_plane": "{111}", "core": "As core", "form": "a bonding that the learned potential proposed, split or spread over 10 Å", "defect": "P in place of As", "series": ["Substitutes for As, and its vacancy, at the Frank partial of vacancy type (As core) in GaAs, by defect", "P in place of As at the dislocations of GaAs, by dislocation"], "definition": "The defect's energy in the perfect crystal less that at its best place found at the core, each over the same cell without it, so that a positive value means attraction. The defect is defined by the atoms added and removed, and may take any shape. The main value has the Fermi level 58% of the way up each method's own gap, which is about as near to the middle as the clean cores stay neutral in both r²SCAN and HSE06, and on each side the charge that HSE06 makes stable there, among those found. The cores' own bands keep their filling.", "cell": "A periodic cell of 616 atoms, 16.0 Å long along the line, has two straight dislocations of opposite sign, joined by a ribbon of intrinsic stacking fault. Each lies 18 Å from the nearest other, and the cell was strained to cancel its mean stress, except along the line. The two cores are chemically unlike, and can carry opposite charges, which shifts each one's electrostatic potential. One dislocation takes the defect.", "method": "Plane-wave PAW DFT in our DFT code, at 0 K, with no vibrations or spin–orbit coupling. Every run has a cutoff of 330 eV (the middle of its fade, and below the program's default for many elements), with our DFT code's larger frozen core for As, and Gaussian smearing of 0.01 eV. r²SCAN relaxed the structures, at its own lattice. The values in HSE06 and a dielectric-dependent r²SCAN hybrid (8.6% exact exchange, which is 1/ε∞ in r²SCAN) are single points on those. Each supercell's energy follows our DFT code's search for lower electronic states, magnetic ones included. The reference is a perfect supercell of 576 atoms with the same length along the line. Forces are under 0.02 eV/Å, at the k-point (¼, ¼, ¼). Charged cells have Kumagai and Oba's correction, with r²SCAN's static permittivity (a mean of 13.7), and the two cells are aligned by the potential at the atoms farthest from the cores. A charge counts only where our own test finds its carriers bound to the defect, and not spread through the cell or along a core. A carrier that only a hybrid's own relaxation would trap is missed.", "search": "At the core the learned potential PET-MAD made 69 relaxations, from unlike sites and from random leaps. At each charge of the main search another learned potential relaxed 49 starts. DFT relaxed 40 structures: the lowest of those and some sites picked for their strain or bonding, and at other charges its own lowest and some with a bond opened, and some in or beside the form in which the clean core traps a pair of carriers. The perfect crystal was searched likewise, with 3 in DFT.", "known_errors": "This kind of calculation missed its small check against measurements. In Si, r²SCAN binds neutral O 44% and neutral B 90% more strongly than measured, and neutral Au 53% more weakly, though measurements average over sites. A weaker check of sites, mostly against images of nitride alloys, passed with 9 of 10: in eight cases in GaN, AlN and diamond (four from one experiment) r²SCAN puts the solute on the observed side of the core, as its size alone would, and in GaN it picks the dislocation that gathers more Al, but not the one that gathers more Mg. Binding energies in other hosts, and the charge levels, are unchecked. In 15 repeats, a cell with 1.8 times the atoms changed r²SCAN's binding by 0.025 eV (3%) on average, and by up to 0.08 eV (20%) for a charged dopant in GaAs. In 5, a longer line changed it by 0.016 eV (1%) on average. In 29 random cases, two searches from different seeds, one twice as wide and neither with exchanges of atoms, gave main values within 0.05 eV in 25. For a vacancy and an interstitial in SiC they differed by 0.6 and 0.7 eV (19 and 66%). In 6 cases the energy at some charge differed by over 0.1 eV, so the other charges and the levels are less sure. On 67 bindings in 14 semiconductors, r²SCAN in VASP differed by 0.024 eV (2%) on average, and at most by 0.18 eV (43%), for Cu in InP. That leaves out five in which VASP ended in another spin state, and those in which it gave no value. In 58 tests of r²SCAN, PBEsol and RPBE on small cells, these settings gave forces within 0.5% of those at 600 eV with the default cores.", "doubts": ["Some of these results are doubtful; see the notes after them."], "charge": {"at_the_core": 0, "in_the_perfect_crystal": 0}, "binding_energy_eV": {"r²SCAN": 0.16, "HSE06": 0.16, "dielectric-dependent r²SCAN hybrid": 0.16}, "agreement": "All find attraction. They span 0.00 eV, or 0% of their mean size.", "by_charge": {"+2": {"r²SCAN at the core": "4 Ga at 2.33–2.35 Å, 0.0 μB, but not stable while the clean core is neutral, so the core itself may hold these carriers", "r²SCAN in the perfect crystal": "leaves holes in a band"}, "+1": {"r²SCAN at the core": "4 Ga at 2.33–2.36 Å, 1.0 μB, but not stable while the clean core is neutral, so the core itself may hold these carriers", "r²SCAN in the perfect crystal": "not calculated"}, "0": {"r²SCAN at the core": "4 Ga at 2.33–2.35 Å, 0.0 μB", "r²SCAN in the perfect crystal": "4 Ga at 2.39 Å, 0.0 μB", "binding_eV": {"r²SCAN": 0.16, "HSE06": 0.16}}, "−1": {"r²SCAN at the core": "4 Ga at 2.33–2.36 Å, 1.0 μB, but not stable while the clean core is neutral, so the core itself may hold these carriers", "r²SCAN in the perfect crystal": "not calculated"}, "−2": {"r²SCAN at the core": "4 Ga at 2.33–2.36 Å, 0.0 μB, but not stable while the clean core is neutral, so the core itself may hold these carriers", "r²SCAN in the perfect crystal": "leaves electrons in a band"}}, "charge_levels": {"about": "Transitions between the charges that count, in eV above the perfect crystal's valence edge, so with no shallow, hydrogen-like ones. HSE06 has only the charges that r²SCAN makes stable, or nearly so, in or near its gap, at the core or in the crystal. The core's are given only within the window in which the clean core stays neutral, as judged by the clean array's bands and by opening or forming a bond to trap two carriers, with like trials of one. Here it's narrowed by a deeper trap, which separate runs found by relaxing a guest's charged form without the guest.", "r²SCAN": {"crystal's_gap": 0.96, "in_the_perfect_crystal": "none found", "window": [0.5, 0.77], "at_the_core": "none found", "binding_eV_with_the_Fermi_level_at_the_window's_ends": [0.17, 0.16]}, "HSE06": {"crystal's_gap": 1.36, "in_the_perfect_crystal": "none found", "window": [0.74, 1.06], "at_the_core": "none found", "binding_eV_with_the_Fermi_level_at_the_window's_ends": [0.17, 0.16]}}, "by_place": {"about": "r²SCAN's binding at each unlike place that it relaxed, with the charge 0 there and in the perfect crystal.", "columns": ["x from the core's middle (Å)", "y", "the clean site's volume (% over the crystal's)", "nearest atoms", "binding (eV)"], "rows": [[4.8, -1.4, -5.9, "4 Ga at 2.33–2.35 Å", 0.16], [3.7, 1.8, -6.0, "4 Ga at 2.33–2.36 Å", 0.15], [2.6, 4.9, -5.8, "4 Ga at 2.33–2.36 Å", 0.14], [-9.4, -9.8, 0.1, "4 Ga at 2.39 Å", -0.01, "between the dislocations"], [0.6, 0.8, 13.4, "3 Ga at 2.33–2.35 Å", -0.12], [0.1, 2.0, -2.3, "3 Ga + 1 As at 2.37–2.50 Å", -0.13], [-2.9, 0.1, 13.5, "4 Ga at 2.38–2.57 Å", -0.23], [1.2, -1.1, 12.4, "2 Ga + 1 As at 2.37–2.40 Å", -0.24], [-1.1, -3.9, 13.4, "3 Ga at 2.32–2.35 Å", -1.09]]}, "structures_in_r²SCAN": {"about": "Of the main states. Atoms are given in Å from the guest, with z along the line, and at the core y normal to {111}. The crystal's nearest neighbours are 2.45 Å apart. A Löwdin charge depends on its basis, and suits only a comparison of the two places.", "clean_core": {"period_ang": 8.02, "in_8.02_ang_of_line": {"rings_of_3_4_5_or_7_atoms": {"5": 7, "7": 7}, "atoms_without_their_four_usual_neighbours": {"As bonded to 1 As and 2 Ga": 1, "As bonded to 1 As and 3 Ga": 5, "As bonded to 3 Ga": 1}}, "shortest_and_longest_bonds_ang": {"Ga–As": [2.4, 2.64], "As–As": [2.52, 2.53]}, "least_and_greatest_bond_angle_deg": [88, 135]}, "at_the_core": {"ang_from_the_core's_middle": 5.0, "side": "the extra half-plane's (compressed)", "clean_site's_Voronoi_volume_percent_over_the_crystal's": -5.9, "clean_site's_neighbours": {"Ga": 4}, "electron's_potential_energy_at_the_clean_site_over_the_far_atoms'_eV": 0.31, "nearest_atoms": "4 Ga at 2.33–2.35 Å", "ang_off_its_site": 0.01, "host_atoms_that_moved_over_0.3_bonds": 0, "Lowdin_charge_e": -0.07, "moment_added_to_the_cell_muB": 0.0, "atoms": ["P 0.00 0.00 0.00", "Ga 2.20 0.76 -0.03", "Ga -0.16 -2.32 -0.01", "Ga -1.25 0.78 -1.83", "Ga -1.17 0.78 1.88", "As -3.49 0.18 1.29", "As -3.62 0.42 -1.22", "As 3.30 -0.05 1.99", "As 3.30 -0.05 -2.05", "As 0.99 -3.20 1.96", "As -1.07 3.18 1.99", "As 0.99 -3.21 -2.00", "As 2.28 3.19 -0.05", "As -1.13 3.19 -1.99", "As -2.53 -3.02 -0.02", "As -0.19 0.06 -3.96", "As -0.19 0.06 4.02"]}, "in_the_perfect_crystal": {"nearest_atoms": "4 Ga at 2.39 Å", "ang_off_its_site": 0.0, "host_atoms_that_moved_over_0.3_bonds": 0, "Lowdin_charge_e": -0.07, "moment_added_to_the_cell_muB": 0.0, "relaxation_volume_from_the_cell's_pressure_ang3": -5.4, "atoms": ["P 0.00 0.00 0.00", "Ga 0.00 -2.39 0.00", "Ga 2.25 0.80 0.00", "Ga -1.12 0.79 -1.95", "Ga -1.13 0.80 1.95", "As -1.15 3.26 -1.99", "As -1.15 3.26 1.99", "As -3.45 0.00 -1.99", "As 1.15 -3.26 1.99", "As 2.30 3.26 0.00", "As 3.45 0.00 1.99", "As -3.45 0.00 1.99", "As 1.15 -3.26 -1.99", "As -2.30 -3.26 0.00", "As 3.45 0.00 -1.99", "As 0.00 0.00 3.99", "As 0.00 0.00 -3.99"]}}, "notes_on_the_results": {"doubts": ["With the guest replaced by As again, the dislocation relaxed up to 0.13 eV below the clean cell in r²SCAN. In every method such a fall is taken off the binding of each state whose core has changed in that way, which the main one's hasn't. A state that is only about halfway there is unsure by the whole fall, and a level includes any difference between its two charges' falls."]}, "run_times": ["r²SCAN relaxation of the host alone in the dipole's cell, with a search for lower electronic states, in our DFT code (616 atoms): 56 s on one H200.", "a search of a defect's sites and shapes, with the learned potential PET-MAD, 2 runs (576 to 616 atoms): 249 to 328 s each on 16 vCPUs (AMD EPYC, AMD EPYC 9755).", "r²SCAN relaxation of the defect in the dipole's cell, with a search for lower electronic states, in our DFT code, 40 runs (616 atoms): 54 to 231 s each on one H100.", "relaxations with a learned potential, and not DFT, 8 runs (576 to 616 atoms): 3 to 14 s each on one shared H100.", "r²SCAN relaxation of the host after the guest has left, in the dipole's cell, with a search for lower electronic states, in our DFT code, 6 runs (616 atoms): 63 to 74 s each on one H100.", "HSE06 single point of the defect in the dipole's cell, with a search for lower electronic states, in our DFT code, 5 runs (616 atoms): 114 to 136 s each on one H100.", "HSE06 single point of the host alone in the dipole's cell, with a search for lower electronic states, in our DFT code (616 atoms): 108 s on one H200.", "HSE06 single point of the host after the guest has left, in the dipole's cell, with a search for lower electronic states, in our DFT code (616 atoms): 122 s on one H100.", "r²SCAN relaxation of carriers that the clean core traps, in the dipole's cell, with a search for lower electronic states, in our DFT code, 2 runs (616 atoms): 76 to 83 s each on one H200.", "HSE06 single point of carriers that the clean core traps, in the dipole's cell, with a search for lower electronic states, in our DFT code (616 atoms): 102 s on one H200.", "r²SCAN relaxation of carriers that the clean core traps, in the dipole's cell, with a search for lower electronic states, in our DFT code, 6 runs (616 atoms): 65 to 167 s each on one H100.", "HSE06 single point of carriers that the clean core traps, in the dipole's cell, with a search for lower electronic states, in our DFT code, 2 runs (616 atoms): 119 to 142 s each on one H100.", "dielectric-dependent r²SCAN hybrid single point of the defect in the dipole's cell, with a search for lower electronic states, in our DFT code (616 atoms): 151 s on one H100.", "dielectric-dependent r²SCAN hybrid single point of the host alone in the dipole's cell, with a search for lower electronic states, in our DFT code (616 atoms): 134 s on one H200.", "r²SCAN relaxation of the host alone in the perfect supercell, with a search for lower electronic states, in our DFT code (576 atoms): 41 s on one H100.", "r²SCAN relaxation of the defect in the perfect supercell, with a search for lower electronic states, in our DFT code, 3 runs (576 atoms): 44 to 58 s each on one H100.", "HSE06 single point of the defect in the perfect supercell, with a search for lower electronic states, in our DFT code (576 atoms): 99 s on one H100.", "HSE06 single point of the host alone in the perfect supercell, with a search for lower electronic states, in our DFT code (576 atoms): 87 s on one H200.", "dielectric-dependent r²SCAN hybrid single point of the defect in the perfect supercell, with a search for lower electronic states, in our DFT code (576 atoms): 128 s on one H100.", "dielectric-dependent r²SCAN hybrid single point of the host alone in the perfect supercell, with a search for lower electronic states, in our DFT code (576 atoms): 114 s on one H200."]}